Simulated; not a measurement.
{"formula": "W2NiIr9", "space_group": "P4/mmm", "property": "magnetic moments under pressure", "method": {"name": "r²SCAN, from cells of slightly less and more volume with the shape and atoms relaxed, at 0 K", "program": "dft", "known_error": "In our tests of r²SCAN on three strongly magnetic metals, the net moment's fall with pressure was within 12% of the measured one in two of them, but three times too small in YFe₂, and in 29 crystals whose d ln m/d ln V was 1 or more, another meta-GGA found no magnetic order in half, and typically differed by a factor of two in the rest."}, "notes": ["The values leave out spin–orbit coupling."], "caution": "The crystal's structure or ground state is in some doubt; see the notes after the results.", "values": {"log_moment_slope_with_log_volume": 3.68, "hydrostatic_bulk_modulus_GPa": 347}, "structure": {"cell": {"a": 3.852, "c": 11.478}, "sites": [["W", "2g", 0, 0, 0.3245], ["Ni", "1a", 0, 0, 0], ["Ir", "1c", 0.5, 0.5, 0], ["Ir", "2e", 0, 0.5, 0.5], ["Ir", "2h", 0.5, 0.5, 0.3335], ["Ir", "4i", 0, 0.5, 0.1674]], "relaxed_in": "r²SCAN", "starting_structure": "a calculated one from the Alexandria database"}, "ground_state": {"method": "r²SCAN", "program": "dft", "energy_above_hull_meV_per_atom": 14, "magnetic_order": "antiferromagnetic"}, "notes_on_the_results": {"notes": ["With 2% less and more volume (steps of 0.02 in ln V), and the shape and atoms relaxed, in the same magnetic order, the pressure changes by +7.30 and −6.60 GPa, which is a bulk modulus of 347 GPa. Each 1% of volume changes a by 0.33% and c by 0.34%.", "The integral of the spin density's size, which is 0.09 μB per atom, changes by −7.77% when squeezed and by +6.93% when stretched, so d ln m/d ln V is 3.68.", "The remaining notes are on the crystal's structure and ground state.", "Only some starts reach its moments, and DFT often gives such a metal moments that the real one lacks, so this one's may not be real."]}, "run_times": {"this_property": ["r²SCAN relaxation in a fixed cell, 6 runs (24 atoms, 320 k-points, spin-polarised): from 2.1 min (2 steps) to 3.8 min (4 steps) on 16 vCPUs (Intel Xeon), summing to 17 min."]}}